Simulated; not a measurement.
{"formula": "ScRuRh2B", "space_group": "P4/mmm", "property": "electric field gradients and quadrupole couplings", "method": {"name": "r²SCAN", "program": "dft", "known_error": "In our tests on 74 crystals, 83 quadrupole couplings of various elements lay typically 10% from the measured ones, and within 25% four times in five, though small ones can be far off."}, "notes": ["The gradients are for atoms at rest. Vzz is the tensor's principal value of largest size. A coupling is the size of eQVzz/h, for the isotope's tabulated quadrupole moment Q (Stone, IAEA, INDC(NDS)-0833, 2021)."], "caution": "Some of these results are doubtful; see the notes after them.", "structure": {"cell": {"a": 4.071, "c": 4.13}, "sites": [["Sc", "1a", 0, 0, 0], ["Ru", "1c", 0.5, 0.5, 0], ["Rh", "2e", 0, 0.5, 0.5], ["B", "1d", 0.5, 0.5, 0.5]], "relaxed_in": "r²SCAN", "starting_structure": "a calculated one from the Alexandria database"}, "values": {"sites": {"Sc": {"Vzz_1e21_V_per_m2": 0.62, "asymmetry": 0.0, "isotope": "45Sc", "quadrupole_coupling_size_MHz": 3.31, "highest_NQR_line_MHz": 0.709}, "Ru": {"Vzz_1e21_V_per_m2": -9.67, "asymmetry": 0.0, "isotope": "101Ru", "quadrupole_coupling_size_MHz": 108, "highest_NQR_line_MHz": 32.3}, "Rh": {"Vzz_1e21_V_per_m2": 5.3, "asymmetry": 0.62}, "B": {"Vzz_1e21_V_per_m2": -0.18, "asymmetry": 0.0, "Vzz_axis": "along c (towards a neighbouring Ru)", "isotope": "11B", "quadrupole_coupling_size_MHz": 0.174, "highest_NQR_line_MHz": 0.087}}}, "ground_state": {"method": "r²SCAN", "program": "dft", "energy_above_hull_meV_per_atom": 86, "magnetic_order": "none"}, "notes_on_the_results": {"notes": ["By Löwdin's projections, B's p orbital along the axis of Vzz holds 0.90 electrons, and the two across it 0.89 each on average. These counts move charge from anions to cations, so they compare only between sites with like neighbours, and to about 0.03 electron. In our tests an imbalance of under 0.2 electron followed the gradient poorly.", "At Sc, Ru and Rh, a coarser mesh of k-points may change the gradient by up to a quarter, or by 0.04 × 10²¹ V/m² where it is small."]}, "run_times": {"this_property": ["r²SCAN single point with electric field gradients, 2 runs (5 atoms): 16 s (2,662 k-points) and 37 s (5,488 k-points) on 4 vCPUs (Intel Xeon).", "r²SCAN single point (5 atoms, 1,296 k-points): 11 s on 4 vCPUs (Intel Xeon).", "Together these used 4.3 vCPU-minutes."]}}